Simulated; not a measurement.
{"formula": "NaAgBe2Cl6", "space_group": "C2/c", "property": "band gap", "method": {"name": "HSE06, without phonons or spin–orbit coupling, but for the values that name the coupling", "program": "dft"}, "notes": ["HSE06's band edges were sought on its k-mesh, at points where the ground state's bands lie at or near their edges, and where its own levels pointed to a narrower gap. So a place that symmetry doesn't fix is usually taken from those bands, and is only rough.", "Coordinates of k are in the reciprocal axes of the conventional cell."], "structure": {"cell": {"a": 12.208, "b": 11.625, "c": 6.218, "beta": 101.93}, "sites": [["Na", "4e", 0, 0.2103, 0.25], ["Ag", "4e", 0, 0.6039, 0.25], ["Be", "8f", 0.2071, 0.0831, 0.7853], ["Cl", "8f", 0.1254, 0.4118, 0.1581], ["Cl", "8f", 0.1377, 0.2265, 0.6507], ["Cl", "8f", 0.1496, 0.0558, 0.0781]], "relaxed_in": "r²SCAN", "starting_structure": "a calculated one from the Alexandria database"}, "values": {"band_gap_eV": 5.21, "gap_type": "indirect, but nearly direct", "valence_top_at": "near k = (0.33, 0.2, −0.33)", "conduction_bottom_at": "Γ", "least_direct_gap_eV": 5.22, "least_direct_gap_at": "Γ", "band_gap_with_spin_orbit_eV": 5.19}, "ground_state": {"method": "r²SCAN", "program": "dft", "energy_above_hull_meV_per_atom": 24, "band_gap_eV": 4.21, "magnetic_order": "none"}, "notes_on_the_results": {"notes": ["The gap with spin–orbit coupling is HSE06's, less the 0.02 eV that the coupling takes from the gap in r²SCAN on this structure."], "on_the_method": {"known_error": "In our tests on ten ionic halides to which it gave 4 to 6 eV, HSE06 was 1.1 to 2.6 eV narrower than the measured band gap."}}, "run_times": {"this_property": ["HSE06 single point with band energies (20 atoms, 12 k-points, bands at 4 k-points): 13 s on 16 vCPUs (Intel Xeon).", "r²SCAN+SOC single point with band energies (20 atoms, 24 k-points, with a search for the band edges over many further k-points): 19 s on 16 vCPUs (Intel Xeon).", "Together these used 8.5 vCPU-minutes.", "Of these, the runs added for a study of the band edges with spin–orbit coupling (methods run: r²SCAN+SOC) used 5.1 vCPU-minutes.", "A calculation may also rest on runs that weren't added for it."]}}